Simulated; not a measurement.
{"formula": "La2Ag3Al", "space_group": "Fmmm", "property": "plasma frequency and Fermi velocity", "method": {"name": "r²SCAN", "program": "The DFT code and BoltzTraP2 26.3.1", "known_error": "In our tests on 28 metals, its plasma frequencies missed the measured ones by 13% in the median and were mostly too high, most of all in the magnets Fe and FeSn, at 1.7 and 2.6 times the measured."}, "notes": ["BoltzTraP2 interpolated the bands from 861 irreducible k-points. The sums over the Fermi surface are at 300 K, without spin–orbit coupling. The plasma frequency is Drude's, unscreened. All electrons are taken to have one mean free path λ, which isn't calculated. Correlations that make electrons heavier are left out."], "caution": "The crystal's structure or ground state is in some doubt; see the notes after the results.", "structure": {"cell": {"a": 7.418, "b": 9.535, "c": 16.648}, "sites": [["La", "8f", 0.25, 0.25, 0.25], ["La", "8g", 0.2393, 0, 0], ["Ag", "8i", 0, 0, 0.1713], ["Ag", "16m", 0, 0.2414, 0.4152], ["Al", "8i", 0, 0, 0.3342]], "relaxed_in": "r²SCAN", "starting_structure": "a calculated one from the Alexandria database"}, "values": {"plasma_frequency_eV": 3.39, "rms_fermi_velocity_1e5_m_per_s": 3.67, "resistivity_times_mean_free_path_1e-16_ohm_m2": 17.0, "lowest_plasma_frequency_eV": 3.19, "highest_plasma_frequency_eV": 3.5, "resistivity_times_mean_free_path_along_best_axis_1e-16_ohm_m2": 15.2, "resistivity_times_mean_free_path_along_worst_axis_1e-16_ohm_m2": 18.2}, "ground_state": {"method": "r²SCAN", "program": "dft", "energy_above_hull_meV_per_atom": 45, "magnetic_order": "none"}, "notes_on_the_results": {"notes": ["The plasma frequency is 3.50 eV along b, 3.47 along c and 3.19 along a, with a root mean square of 3.39. On their own k-mesh, these sums have 0.80 states per eV and atom at the Fermi level.", "The resistivity times λ is 15.2 × 10⁻¹⁶ Ω m² along b, 17.8 along c and 18.2 along a, with a harmonic mean of 17.0.", "The remaining notes are on the crystal's structure and ground state.", "Another structure of this formula, one built by analogy with a form of Sm₂Ag₃Al, in space group Cm, lies 29 meV per atom below the crystal."]}, "run_times": {"this_property": ["r²SCAN single point with band energies, 7 runs (12 atoms, 189 k-points): from 14 s (bands at 56 k-points) to 76 s (bands at 861 k-points) on 16 vCPUs (Intel Xeon), summing to 4.9 min.", "BoltzTraP2, band interpolation and Boltzmann transport, 4 runs (12 atoms, 9 bands): from 5 s (56 irreducible k-points) to 9 s (861 irreducible k-points) on 4 vCPUs (AMD EPYC), summing to 25 s.", "Together these used 80 vCPU-minutes."]}}